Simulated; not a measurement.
{"formula": "Ag2CdSiTeS3", "space_group": "Cm", "property": "spin–orbit splittings at the band edges", "method": {"name": "r²SCAN with spin–orbit coupling", "program": "dft", "known_error": "In our tests on 11 semiconductors with no atom heavier than tellurium, r²SCAN's split-off energies were typically 5% under the measured ones (in Carrier and Wei, arXiv:cond-mat/0403409), while its gaps are usually too narrow, and its spin splittings have had only one test against measurement (Sakano et al., arXiv:1205.3005)."}, "notes": ["The bands, and so the gap, were made self-consistent with spin–orbit coupling, with no atom moved.", "Coordinates of k are in the reciprocal axes of the conventional cell.", "The remaining notes are on the crystal's structure and ground state.", "r²SCAN puts Cu's and Ag's filled d levels too high, so such a compound's gap is typically 0.6 to 1.1 eV too narrow, and can close."], "structure": {"cell": {"a": 8.236, "b": 7.94, "c": 7.135, "beta": 123.92}, "sites": [["Ag", "4b", 0, 0.2085, 0], ["Cd", "2a", 0.4714, 0, 0.4702], ["Si", "2a", 0.9532, 0, 0.4617], ["Te", "2a", 0.3198, 0, 0.7367], ["S", "2a", 0.8454, 0, 0.6725], ["S", "4b", 0.3625, 0.2832, 0.2453]], "relaxed_in": "r²SCAN", "starting_structure": "a calculated one from the Open Quantum Materials Database"}, "values": {"r²SCAN_gap_without_the_coupling_eV": 0.96, "r²SCAN_gap_with_the_coupling_eV": 0.95, "valence_top_at": "near k = (0.75, 0, −0.17)", "conduction_bottom_at": "near k = (0.01, 0, 0)", "valence_spin_splitting_meV": 12, "conduction_spin_splitting_meV": 4, "conduction_spin_splitting_coefficient_α_eV_Å": 0.29}, "ground_state": {"method": "r²SCAN", "program": "dft", "energy_above_hull_meV_per_atom": 72, "magnetic_order": "none"}, "notes_on_the_results": {"notes": ["Without the coupling, neither edge is a threefold level that lies clear of the other bands, so no split-off energy is given.", "Spins at the valence edge: the band's two branches lie 12 meV apart, with their spins along [0 1 0]. The edge is a valley away from the k-points at which time reversal makes them meet, so it has no linear coefficient. Of such points the band comes nearest to the edge at the zone-boundary point k = (1, 0, −0.5), 80 meV lower, near which its branches part by 2αk, with α of 0.20 eV Å along [0 1 0] and next to nothing across it.", "Spins at the conduction edge: the band's two branches lie 3.6 meV apart. The edge lies 0.006 Å⁻¹ from Γ, where time reversal makes them meet, and under 1 meV lower than the band there. Near Γ they part by 2αk, with a linear coefficient α of 0.29 eV Å roughly along [1 0 0], 0.18 along [0 1 0], and next to nothing at right angles to both. The spins circle round the point at right angles to k, in Rashba's pattern. Their component along any one axis makes up at most 72% of their squared length, with each direction of k weighted by its splitting squared. By the same measure, Rashba's pattern makes up 95%."]}, "run_times": {"this_property": ["r²SCAN+SOC single point with band energies (8 atoms, 75 k-points, with a search for the band edges over many further k-points): 30 s on 16 vCPUs (AMD EPYC)."]}}